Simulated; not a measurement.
{"formula": "InN", "space_group": "P6_3mc", "property": "the electronic and static permittivities, Born charges and optical vibrations at Γ", "method": {"name": "the dielectric response, starting from the crystal as relaxed in r²SCAN+rVV10", "program": "our DFT code", "as_run": ["Our DFT code calculated the response to a field by perturbation theory in r²SCAN, and the vibrations at Γ from displacements in r²SCAN+rVV10, for the relaxed crystal."], "in_general": "Perturbation theory gives the electronic permittivity and, except in most magnets, the Born charges. Where it can't take the ground state's functional, another stands in. Harmonic vibrations give the ions' part. Against measurements, r²SCAN's electronic permittivity was typically 5% off (HSE06's 2%), at worst 31% high or 66% low, and the top frequency 3%. Across 120 crystals, r²SCAN's static permittivity was typically 4% off below 20, and 21% above. Our DFT code gives the electrons' response and force constants. A repeat uses VASP. Our own scripts take slopes where runs give only forces or Berry phases, impose symmetry and sum rules, find the modes, and apply Gonze and Lee's formulas.", "caveats": ["In our tests r²SCAN's ε∞ was 7% above measurement in GaAs, but 29% in Cu₂O, whose band edge has d states."]}, "notes": ["Our DFT code calculated the response to a field by perturbation theory in r²SCAN, and the vibrations at Γ from displacements in r²SCAN+rVV10, for the relaxed crystal."], "caution": "Some of these results are doubtful; see the notes after them.", "structure": {"cell": {"a": 3.538, "c": 5.706}, "sites": [["In", "2b", "1/3", "2/3", 0], ["N", "2b", "1/3", "2/3", 0.3794]], "relaxed_in": "r²SCAN+rVV10", "starting_structure": "a measured one from the Crystallography Open Database"}, "values": {"electronic_permittivity": null, "static_permittivity": null, "refractive_index": null, "birefringence": null, "lowest_optical_vibration_at_Γ_in_cm⁻¹": null, "highest_vibration_at_Γ_without_the_longitudinal_shift_in_cm⁻¹": null, "highest_vibration_at_Γ_with_the_longitudinal_shift_in_cm⁻¹": null}, "notes_on_the_results": {"notes": ["This tool's values are printed only as calculated, and are too unsure to count as results. In r²SCAN+rVV10 the gap is only 0.06 eV, which is under the limit that we set for relying on the response to a field.", "Electronic permittivity ε∞, with the ions held: 11.24 in the plane of a and b and 10.89 along c, with a mean of 11.13. Well below the gap and above the vibrations, the mean gives a refractive index of 3.336, and the birefringence is 0.052, with the lower index for a field along c. In r²SCAN, whose gaps are usually too narrow, the least direct gap is only 0.06 eV, so the index and the figures that follow from it may be too large. In our tests r²SCAN's ε∞ was 7% above measurement in GaAs, but 29% in Cu₂O, whose band edge has d states.", "Born charges in e, as means over directions: In +2.95, N −2.95. For a shift and a field along c they are +3.06 and −3.06.", "Static permittivity, with the ions free and the cell held: 15.9 in the plane of a and b and 16.8 along c, with a mean of 16.2. Of the 5.11 that the ions add to the mean, 3.13 comes from the vibration at 476 cm⁻¹ (kinetic energy 89% N and 11% In) and 1.98 from that at 449 cm⁻¹ (89% N and 11% In). The polar vibrations' mean frequency, weighted by what each adds and taken over inverse squares, is 465 cm⁻¹.", "Optical vibrations at Γ, without the longitudinal shift, in cm⁻¹: 86 (×2), 226, 449*, 476* (×2), 491 (×2), 579. Those marked * are infrared-active. The lowest one's kinetic energy is 92% In, and the highest one's 99% N. With the field that a long polar wave brings, the polar vibrations reach 567 cm⁻¹ at most, so the highest frequency is still the 579 of one that isn't polar."], "on_the_method": {"caveats": ["This tool's values are printed only as calculated, and are too unsure to count as results.", "In r²SCAN, whose gaps are usually too narrow, the least direct gap is only 0.06 eV, so the index and the figures that follow from it may be too large."]}}, "run_times": {"this_calculation": ["Our DFT code, r²SCAN+rVV10 finite-difference Γ-point phonons with their ground state (4 atoms, 847 k-points): 18 s on 16 vCPUs (Intel Xeon).", "Our DFT code, r²SCAN DFPT permittivity and Born charges with their ground state (4 atoms, 847 k-points, 5,808-point non-uniform k-mesh for the field's response in a reduced basis): 3.8 min on 4 vCPUs (Intel Xeon).", "Together these used 20 vCPU-minutes."]}}